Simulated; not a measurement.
{"formula": "Nb2Ru3Ga", "space_group": "P4/mmm", "property": "relaxed structure and formation energy", "method": {"name": "r²SCAN", "program": "dft", "known_error": "On alloys and other crystals with few anions or none in our tests, it missed measured formation enthalpies by 0.05 eV per atom and volumes by 1.5% on average. Its competing phases and elements may have used any of our builds. Put on one zero, their energies agreed within 0.13 meV per atom in nine of ten, but about one magnetic run in fifty ended in another state."}, "notes": ["A learned potential took the relaxation's first steps, and DFT finished it. No distortion of lower symmetry was looked for, except any that an order of spins or orbitals brings, so the crystal may be unstable against one.", "The hull is built from a list of measured and predicted phases of these elements, in the same method. Most of those were relaxed by a learned potential and then loosely by DFT, which in a few left the potential's cell as it was.", "In our tests the cohesive energies of 22 transition metals missed by 0.4 eV per atom on average, and a compound carries its elements' errors in proportion.", "The states at the Fermi level are averaged over about 0.1 eV.", "A label such as Ru1 counts that element's sites, in the structure's order.", "The formation energy is relative to bcc Nb, hcp Ru and α-Ga.", "Our list of phases has no other structure of this formula, so none was compared."], "caution": "Some of these results are doubtful; see the notes after them.", "structure": {"cell": {"a": 3.13, "c": 9.204}, "sites": [["Nb", "2g", 0, 0, 0.1746], ["Ru", "1c", 0.5, 0.5, 0], ["Ru", "2h", 0.5, 0.5, 0.34], ["Ga", "1b", 0, 0, 0.5]], "relaxed_in": "r²SCAN", "before_relaxation": {"source": "a calculated one from the Alexandria database", "space_group": "P4/mmm", "cell": {"a": 3.151, "c": 9.305}, "sites": [["Nb", "2g", 0, 0, 0.1736], ["Ru", "1c", 0.5, 0.5, 0], ["Ru", "2h", 0.5, 0.5, 0.3405], ["Ga", "1b", 0, 0, 0.5]]}}, "values": {"formation_energy_eV_per_atom": -0.394, "energy_above_hull_meV_per_atom": 100, "cohesive_energy_eV_per_atom": 6.16, "band_gap_eV": 0.0, "states_at_fermi_level_per_eV_per_atom": 0.74, "unenhanced_sommerfeld_coefficient_mJ_per_K2_per_mol_of_atoms": 1.74, "density_g_per_cm3": 10.29, "volume_Å3_per_atom": 15.03, "magnetic_order": "ferromagnetic", "kind_of_order_is_decided_in_this_method": false, "net_moment_μB_per_formula_unit": 0.2, "dimensions_of_bonding": 3, "is_polar": false, "nearest_neighbours_Å": {"Ru–Ga": 2.66, "Nb–Ru": 2.69}, "neighbours": {"Nb": "8 Ru (4 at 2.69 and 4 at 2.73 Å), 1 Ga at 3.00 Å and 5 Nb (4 at 3.13 and 1 at 3.21 Å)", "Ru1": "8 Nb at 2.73 Å and 6 Ru at 3.13 Å", "Ru2": "4 Ga at 2.66 Å, 4 Nb at 2.69 Å and 6 Ru (1 at 2.95 and 5 at 3.13 Å)", "Ga": "8 Ru at 2.66 Å, 2 Nb at 3.00 Å and 4 Ga at 3.13 Å"}, "lowest_mixture_of_other_formulas": [{"formula": "Ru2NbGa", "space_group": "Fm-3m", "share_of_atoms": 0.667, "formation_energy_eV_per_atom": -0.587, "structure_is_from": "the Materials Project"}, {"formula": "NbRu", "space_group": "Immm", "share_of_atoms": 0.333, "formation_energy_eV_per_atom": -0.309, "structure_is_by_analogy": true}], "energy_above_that_mixture_meV_per_atom": 100}, "notes_on_the_results": {"notes": ["The magnetic order is undecided, since the lowest states are too close to rank with confidence. DFT often gives a metal weak moments that the real one lacks, so this one's may not be real."]}, "run_times": {"relaxation_and_ground_state": ["The learned potential PET-MAD, first guess at the structure, which DFT may not use (6 atoms): 11 s on 4 vCPUs (AMD EPYC).", "r²SCAN single point, 13 runs: from 7 s (6 atoms, 384 k-points, light settings) to 88 s (12 atoms, 200 k-points, spin-polarised, light settings) on 4 vCPUs (Intel Xeon), summing to 5.7 min.", "r²SCAN single point (12 atoms, 484 k-points, spin-polarised): 9 s on 16 vCPUs (AMD EPYC).", "r²SCAN relaxation, 3 runs (6 atoms): from 8 s (392 k-points, spin-polarised, 6 steps) to 16 s (968 k-points, 5 steps) on 16 vCPUs, summing to 33 s.", "r²SCAN single point with band energies (6 atoms, 968 k-points, bands at 234 k-points, spin-polarised): 8 s on 16 vCPUs (AMD EPYC).", "Together these used 37 vCPU-minutes."]}}